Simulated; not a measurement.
{"formula": "Ba3Fe2RuO9", "space_group": "P-3m1", "property": "Bader charges", "method": {"name": "r²SCAN+U (U = 2.5 eV on Fe), with Bader's analysis of the density", "program": "our DFT code", "known_error": "In our tests on over 100 crystals, our DFT code's and VASP's mean charges of an element differed by 0.01 e in the median, and by about 0.3 e at most, in perchlorates, where our DFT code's match a calculation with all the electrons."}, "notes": ["Sites are numbered by element in the order of the structure's list, and are given only where an element's atoms differ by 0.05 e or more.", "A Bader charge is not an oxidation state: in a salt it's usually smaller, and in an alloy it also counts how the atoms share the space.", "Our own script averages the atoms' charges, and gives any maximum of the density on a bond between two like atoms of a non-metal or metalloid to those atoms.", "Electrons between the atoms, as in an electride, count as an atom's unless the density has a maximum there.", "The remaining notes are on the crystal's structure and ground state.", "r²SCAN+U can choose the wrong magnetic order, or give one to a crystal that really has none."], "caution": "The crystal's structure or ground state is in some doubt; see the notes after the results.", "values": {"mean_charges_e": {"Ba": 1.59, "Fe": 1.88, "Ru": 2.18, "O": -1.19}, "charges_of_unlike_sites_e": {"O1": -1.29, "O2": -1.14}, "mean_basin_volumes_Å3": {"Ba": 20.7, "Fe": 7.7, "Ru": 9.3, "O": 12.1}}, "structure": {"cell": {"a": 5.685, "c": 6.991}, "sites": [["Ba", "1a", 0, 0, 0], ["Ba", "2d", "1/3", "2/3", 0.3329], ["Fe", "2d", "1/3", "2/3", 0.8529], ["Ru", "1b", 0, 0, 0.5], ["O", "3e", 0.5, 0, 0], ["O", "6i", 0.1609, 0.8391, 0.6587]], "relaxed_in": "r²SCAN+U (U = 2.5 eV on Fe)", "starting_structure": "a calculated one from the Alexandria database"}, "ground_state": {"method": "r²SCAN+U", "program": "our DFT code", "energy_above_hull_meV_per_atom": 7, "magnetic_order": "ferrimagnetic"}, "notes_on_the_results": {"notes": ["The remaining notes are on the crystal's structure and ground state.", "The crystal lies 7 meV per atom above another structure of this formula, one built by analogy with a form of Ba₃Fe₂WO₉, in space group P6_3mc.", "In its magnetic order, a distortion shifts atoms by up to 0.01 Å, which is averaged out in the structure that is given.", "The ground state's Fermi level lies about 0.2 eV below a gap of about 0.6 eV, with 1 hole between them for every 15 atoms.", "The crystal comes out as a metal with its U, which suits insulators: a U favours moments, and an order of charges or orbitals that would open a gap can be missed.", "The ground state leaves out spin–orbit coupling, which is strong on Ru, and can change or remove the moments, and with them the order and any gap."]}, "run_times": {"this_property": ["Our DFT code, r²SCAN+U single point with Bader charges (15 atoms, 486 k-points, spin-polarised): 46 s on 16 vCPUs (AMD EPYC)."]}}